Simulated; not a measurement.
{"property": "core-level binding energies and their shifts (XPS)", "surface": "bare Mo(110)", "species": "What this step leaves on the surface.", "step": "Dissociative adsorption, on bare Mo(110): AlMe₃ monomer dissociates at its bond to Me", "equation": "AlMe₃ → AlMe₂* + Me*", "notation": "A star marks what is bound to the surface. Me is methyl. AlMe₃ arrives as a monomer. Such compounds can form dimers or chains, and the energies leave out what it takes to part those.", "molecules": ["AlMe₃, trimethylaluminium (TMA)"], "structure_from": "r²SCAN+rVV10 in our DFT code relaxed it, after a search with a learned potential. In that functional the step's energy is -2.70 eV, where a negative one is downhill. That doesn't show that the step occurs, and the product may have lower forms.", "series": ["Core levels after a step on several surfaces: AlMe₃ monomer dissociates at its bond to Me, changing the surface", "Core levels after a step on bare Mo(110): MMe₃ dissociates at its bond to Me, changing the central atom M", "Core levels after a step on bare Mo(110): AlL₃ dissociates at its bond to L, changing the ligand L", "Core levels after a step on bare Mo(110): a precursor of Al dissociates at its bond to Me, changing the rest of the precursor", "Core levels after a step on bare Mo(110): AlMe₃ monomer loses one Me after another, the first as it arrives from the gas, changing the number of ligands already lost"], "slab": "The slab was cut from the bulk crystal, with 4 atomic layers. The lowest 2 are held at the bulk's places. Here its cell has 64 Mo, Al, 3 C and 9 H in all, on 1.12 nm², which makes 0.89 of the added species per nm².", "definition": "A binding energy is the energy that takes one electron out of that atom's core shell, with the other electrons relaxed and the nuclei held, as in the main line of an X-ray photoelectron spectrum (XPS). It counts from the Fermi level. For a shift from a gas, the clean face's work function is added. A shift is this line less the other, so that a positive one is a higher binding energy. Its initial-state part is the change in the depth of the shell's Kohn–Sham level without a hole, and its final-state part is the rest, which is negative where the hole is better screened. Satellites, multiplets and vibrations are left out.", "method": "Plane-wave PAW DFT in VASP 6.6.1, in r²SCAN, RPBE and PBEsol, all on that one structure, with a cutoff of 450 eV, real-space projectors, Gaussian smearing of 0.15 eV, a Γ-centred 3×3 mesh, and the Coulomb kernel cut off across the vacuum. The PAW files are Mo_sv, Al_GW, C and H. Each energy is the difference of two self-consistent total energies, with and without the hole (ΔSCF). The hole is spherical and has no spin, and the rest of the core is frozen. The runs have no spin. The electron goes to the Fermi level. Our own classical correction, for a charge and its mirror image with the calculated dipole, takes out the repulsion of the hole's periodic images. Charges are Bader's, from critic2, and count the hole's own. They're only a rough guide to a shift, since a hole makes its atom's basin swell, and the border between two atoms of one element moves easily. So a species' gain of Bader electrons overstates what the hole draws from the slab, most of all where its atom is bonded to the surface. A bond here is a distance within about 0.4 Å of the sum of two covalent radii. For H that is 0.3 Å, so a line's fragment may be named without an H that bridges to the surface.", "scale": "The calculation gives only differences, so each functional is made to match one measured line of each element, which no shift depends on: Al 2p3/2 at 72.7 eV from the Fermi level in aluminium (as given by Preobrajenski et al., 2021); C 1s at 290.84 eV in CH4 gas (as given by Wang and Chong, 2025); Mo 3d5/2 at 227.9 eV from the Fermi level in molybdenum (as given by the X-Ray Data Booklet).", "known_errors": "Our lab check was on faces of metals, clean and with atoms or small molecules. r²SCAN missed 19 measured shifts of the substrate's own top atoms by 0.07 eV on average, or 20% of their mean size (RPBE by 0.06 eV and PBEsol by 0.06 eV), and by 0.1 at most, and had the right sign in 15 of the 15 of 0.2 eV or more. It missed 34 binding energies by 0.20 eV on average, or 0.05% (RPBE by 0.26 eV and PBEsol by 0.27 eV), and by 0.7 at most. In a change of those from one species or surface to another it missed by 0.29 eV, or 23% of the changes' mean size. That met our own marks. It had no case like this one, with such a species on this sort of substrate, so these values' errors may be larger. The scale of Al is set in a metallic crystal, and carries over to other materials less well. On such scales r²SCAN's binding energies of gases were off from measurements by -0.1 to +0.1 eV for Sn, -1.2 to -0.3 eV for Ti, -1.1 to -0.3 eV for Cr, +0.3 to +0.4 eV for Fe and +0.2 to +0.9 eV for Co (at most 0.3%), and no other element was tested. A distance between such a line and another element's has that error too, and shifts between like compounds should be surer. On the molecules by which we chose the PAW files, r²SCAN's shifts differed on average from those of all-electron PySCF, whose whole core relaxes, by 0.15 eV for Al (6%; 6 molecules; 0.09 eV in the final-state part alone), 0.05 eV for C (1%; 10 molecules; 0.03 eV in the final-state part alone) and 0.17 eV for Mo (3%; 4 molecules; 0.04 eV in the final-state part alone). In tests on Al, Cu or Ru, a line moved by 0.02 eV on average and 0.07 at most with the holes twice as far apart, at the same coverage (6 holes, in PBEsol); by 0.01 eV on average and 0.02 at most with a finer k-mesh (6 holes, in PBEsol); by 0.04 eV on average and 0.14 at most with a cutoff of 600 eV and exact projectors (6 holes, in r²SCAN). At the top of a tall species the holes' distance moved one by 0.11 eV. No thicker slab of a metal was tested. No shift of a surface species from a free molecule was checked against measurements, and such a one also has the error of the face's vacuum level. The lines are for this coverage, and include the field of the species in the other cells. In three PBEsol tests outside metals, a quarter of the coverage moved a line by 0.14 to 0.37 eV, or 14 to 27% of the species' change to the vacuum level. A line also depends on its structure: bonds 0.02 Å shorter moved one molecule's Hf 4f by 0.22 eV.", "substrate": {"about": "Its own lines are of a hole in a supercell of 64 atoms of the bulk crystal, at the slab's calculated lattice. The scales' crystals have lattices of their own, so even a pure metal's line can differ a little from the one that sets its scale.", "binding_energy_eV": {"Mo 3d5/2": {"r²SCAN": 227.9, "RPBE": 227.9, "PBEsol": 227.9}}, "clean_face's_work_function_eV": {"r²SCAN": 4.63, "RPBE": 4.45, "PBEsol": 4.74}, "work_function_with_the_species_in_r²SCAN_eV": 4.23}, "lines": [{"line": "Al 2p3/2", "atom": "Al1", "which_is": "Al in C2H6Al, bonded to 2 C, and to 3 Mo of the surface", "atoms_like_it_with_itself": 1, "bond_lengths_ang": {"C": [1.96, 2.1], "surface Mo": [2.71, 2.76, 2.77]}, "height_over_the_clean_face's_outermost_heavy_atom_ang": 2.1, "binding_energy_eV": {"r²SCAN": 72.19, "RPBE": 72.26, "PBEsol": 72.27}, "shifts": [{"from": "free AlMe3's Al bonded to 3 C", "eV": {"r²SCAN": -2.51, "RPBE": -2.57, "PBEsol": -2.31}, "initial-state_part_in_r²SCAN_eV": 0.93, "final-state_part_in_r²SCAN_eV": -3.44}], "in_r²SCAN": {"bader_charge_without_and_with_the_hole_e": [1.65, 0.78], "species'_gain_of_bader_electrons_with_the_hole": 1.6, "correction_for_the_hole's_images_already_included_eV": -0.01}}, {"line": "C 1s", "atom": "C2", "which_is": "C in CH3, bonded to 3 H, and to 3 Mo of the surface", "atoms_like_it_with_itself": 1, "bond_lengths_ang": {"H": [1.11, 1.12, 1.12], "surface Mo": [2.29, 2.43, 2.43]}, "height_over_the_clean_face's_outermost_heavy_atom_ang": 1.7, "binding_energy_eV": {"r²SCAN": 284.25, "RPBE": 284.3, "PBEsol": 284.35}, "shifts": [{"from": "free AlMe3's C bonded to 3 H and Al", "eV": {"r²SCAN": -0.57, "RPBE": -0.7, "PBEsol": -0.45}, "initial-state_part_in_r²SCAN_eV": 2.64, "final-state_part_in_r²SCAN_eV": -3.21}], "in_r²SCAN": {"bader_charge_without_and_with_the_hole_e": [-0.62, -1.28], "species'_gain_of_bader_electrons_with_the_hole": 0.62, "correction_for_the_hole's_images_already_included_eV": 0.0}}, {"line": "C 1s", "atom": "C3", "which_is": "C in C2H6Al, bonded to 3 H and Al, and to Mo of the surface", "atoms_like_it_with_itself": 1, "bond_lengths_ang": {"H": [1.09, 1.1, 1.12], "Al": [2.1], "surface Mo": [2.4]}, "height_over_the_clean_face's_outermost_heavy_atom_ang": 2.6, "binding_energy_eV": {"r²SCAN": 283.45, "RPBE": 283.51, "PBEsol": 283.55}, "shifts": [{"from": "free AlMe3's C bonded to 3 H and Al", "eV": {"r²SCAN": -1.37, "RPBE": -1.49, "PBEsol": -1.26}, "initial-state_part_in_r²SCAN_eV": 1.75, "final-state_part_in_r²SCAN_eV": -3.12}], "in_r²SCAN": {"bader_charge_without_and_with_the_hole_e": [-0.65, -1.37], "species'_gain_of_bader_electrons_with_the_hole": 0.66, "correction_for_the_hole's_images_already_included_eV": -0.02}}, {"line": "C 1s", "atom": "C4", "which_is": "C in C2H6Al, bonded to 3 H and Al", "atoms_like_it_with_itself": 1, "bond_lengths_ang": {"H": [1.09, 1.09, 1.09], "Al": [1.96]}, "height_over_the_clean_face's_outermost_heavy_atom_ang": 3.9, "binding_energy_eV": {"r²SCAN": 283.31, "RPBE": 283.4, "PBEsol": 283.41}, "shifts": [{"from": "free AlMe3's C bonded to 3 H and Al", "eV": {"r²SCAN": -1.51, "RPBE": -1.59, "PBEsol": -1.39}, "initial-state_part_in_r²SCAN_eV": 0.63, "final-state_part_in_r²SCAN_eV": -2.14}], "in_r²SCAN": {"bader_charge_without_and_with_the_hole_e": [-0.68, -1.36], "species'_gain_of_bader_electrons_with_the_hole": 0.73, "correction_for_the_hole's_images_already_included_eV": -0.13}}, {"line": "Mo 3d5/2", "atom": "Mo5", "which_is": "surface Mo bonded to 10 Mo, and to C and Al of the species", "atoms_like_it_with_itself": 1, "bond_lengths_ang": {"Mo": "2.73 to 3.22", "species C": [2.4], "species Al": [2.77]}, "height_over_the_clean_face's_outermost_heavy_atom_ang": 0.2, "binding_energy_eV": {"r²SCAN": 227.95, "RPBE": 227.9, "PBEsol": 227.91}, "shifts": [{"from": "the substrate's own line", "eV": {"r²SCAN": 0.05, "RPBE": 0.01, "PBEsol": 0.01}, "initial-state_part_in_r²SCAN_eV": 0.19, "final-state_part_in_r²SCAN_eV": -0.14}], "in_r²SCAN": {"bader_charge_without_and_with_the_hole_e": [0.19, -0.27], "correction_for_the_hole's_images_already_included_eV": 0.0}}, {"line": "Mo 3d5/2", "atom": "Mo6", "which_is": "surface Mo bonded to 10 Mo, and to Al of the species", "atoms_like_it_with_itself": 2, "bond_lengths_ang": {"Mo": "2.61 to 3.25", "species Al": [2.71]}, "height_over_the_clean_face's_outermost_heavy_atom_ang": -0.1, "binding_energy_eV": {"r²SCAN": 227.49, "RPBE": 227.5, "PBEsol": 227.5}, "shifts": [{"from": "the substrate's own line", "eV": {"r²SCAN": -0.4, "RPBE": -0.4, "PBEsol": -0.4}, "initial-state_part_in_r²SCAN_eV": -0.32, "final-state_part_in_r²SCAN_eV": -0.08}], "in_r²SCAN": {"bader_charge_without_and_with_the_hole_e": [-0.33, -0.78], "correction_for_the_hole's_images_already_included_eV": 0.0}}, {"line": "Mo 3d5/2", "atom": "Mo7", "which_is": "surface Mo bonded to 10 Mo, and to C of the species", "atoms_like_it_with_itself": 3, "bond_lengths_ang": {"Mo": "2.63 to 3.20", "species C": [2.43]}, "height_over_the_clean_face's_outermost_heavy_atom_ang": 0.0, "binding_energy_eV": {"r²SCAN": 227.72, "RPBE": 227.71, "PBEsol": 227.71}, "shifts": [{"from": "the substrate's own line", "eV": {"r²SCAN": -0.17, "RPBE": -0.19, "PBEsol": -0.18}, "initial-state_part_in_r²SCAN_eV": -0.03, "final-state_part_in_r²SCAN_eV": -0.14}], "in_r²SCAN": {"bader_charge_without_and_with_the_hole_e": [0.14, -0.3], "range_of_the_like_atoms'_initial-state_shifts_from_this_one_eV": [-0.03, 0.04], "correction_for_the_hole's_images_already_included_eV": 0.0}}], "agreement_of_the_functionals": {"shifts_whose_sign_they_agree_on": 6, "shifts_whose_sign_they_disagree_on": 0, "other_shifts_within_0.1_eV_of_zero_in_one_or_more": 1, "their_mean_span": "0.14 eV, or 15% of the shifts' mean size"}, "clean_face's_top_atoms'_binding_energies_in_r²SCAN_eV": ["Mo bonded to 10 Mo, 0.0 Å deep: 227.71", "Mo bonded to 14 Mo, 2.1 Å deep: 228.03"], "structure": {"about": "In Å, with z along the outward normal. The atoms with lines are numbered, and the rest of the species and the slab's nearest atoms follow.", "cell_ang": [[10.891, 0.0, 0.0], [-3.63, 10.268, 0.0], [0.0, 0.0, 22.0]], "atoms": ["Al1 0.00 0.00 0.00", "C2 -4.63 -0.51 -0.39", "C3 -1.60 1.28 0.46", "C4 0.68 -0.50 1.77", "Mo5 -1.57 1.21 -1.94", "Mo6 -0.73 -1.42 -2.19", "Mo7 -4.37 1.18 -2.12", "H 1.05 0.38 2.31", "H 1.50 -1.22 1.69", "H -0.11 -0.96 2.37", "H -3.84 -1.05 0.17", "H -5.59 -0.91 0.03", "H -4.59 0.54 0.00", "H -2.17 0.60 1.10", "H -1.06 2.00 1.08", "H -2.38 1.90 -0.05", "Mo -6.15 -1.33 -2.09", "Mo -3.40 -1.39 -2.10", "Mo -1.61 -2.67 -4.31", "Mo -5.23 -0.08 -4.26", "Mo 0.19 -0.07 -4.28", "Mo 0.22 -3.92 -2.13", "Mo -3.39 2.48 -4.26", "Mo -5.23 3.75 -2.14", "Mo 1.15 1.24 -2.18", "Mo -7.11 1.24 -2.13", "Mo -2.52 3.78 -2.15", "Mo 2.04 -1.34 -2.08", "Mo -0.69 2.49 -4.27", "Mo -2.52 -0.08 -4.26", "Mo 1.13 -2.65 -4.27", "Mo -6.13 2.49 -4.27", "Mo -2.51 -3.93 -2.16", "Mo 0.21 3.79 -2.13"]}, "run_times": ["the ground state of a slab in VASP, in PBEsol and then RPBE and then r²SCAN (77 atoms): 1,769 s on 16 vCPUs (AMD EPYC).", "a core hole of a slab in VASP, in PBEsol and then RPBE and then r²SCAN, 7 runs (77 atoms): 2,033 to 4,641 s each on 16 vCPUs (AMD EPYC, Intel Xeon)."]}